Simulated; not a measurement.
{"formula": "B6P", "space_group": "R-3m", "property": "relaxed structure and ground state", "method": {"name": "HSEsol", "program": "dft", "in_general": "The crystal is relaxed with density functional theory in a plane-wave PAW code, using HSEsol, a hybrid of PBEsol with a quarter of exact exchange at short range, with spin. DFT starts from a learned potential's guess (PET-MAD or PET-OMat) where that lies near the starting structure, and from the starting structure too where the guess goes far. A few collinear magnetic orders are tried wherever a moment survives, and the relaxation keeps the starting symmetry unless such an order lowers it. All this is at 0 K, for perfectly ordered crystals, without zero-point energy, spin–orbit coupling, a Hubbard U or long-range dispersion forces. Here r²SCAN relaxes each crystal first and searches its magnetic orders. HSEsol then relaxes it again on a coarser k-mesh, and its energy is corrected to the usual mesh by the change that r²SCAN shows between the two. In HSE06, where we tested it, that leaves an error of about 2 meV per atom in an insulator, and up to 20 in a metal. Where both functionals give a crystal no moments and a gap of over 0.15 eV, and r²SCAN shows that the coarser mesh displaces its structure, that is corrected in the same way.", "caveats": ["HSEsol keeps HSE06's screening length, which HSE06's authors chose partly by its agreement with 13 solids' measured band gaps, and this crystal may have been among them."]}, "values": {"volume_Å3_per_atom": 8.58, "density_g_per_cm3": 2.65, "formation_energy_eV_per_atom": -0.325, "band_gap_eV": 3.25, "least_direct_gap_eV": 3.43, "magnetic_order": "none"}, "structure": {"cell": {"a": 5.95, "c": 11.752}, "sites": [["B", "18h", 0.1043, 0.8957, 0.3825], ["B", "18h", 0.1555, 0.8445, 0.5284], ["P", "6c", 0, 0, 0.0947]], "relaxed_in": "HSEsol", "starting_structure": "a calculated one from the Materials Project", "before_relaxation": {"space_group": "R-3m", "cell": {"a": 5.979, "c": 11.828}, "sites": [["B", "18h", 0.1046, 0.8954, 0.3826], ["B", "18h", 0.1556, 0.8444, 0.5285], ["P", "6c", 0, 0, 0.0947]]}}, "notes_on_the_results": {"notes": ["Relaxed B₆P: space group R-3m, 14 atoms in the primitive cell, 8.58 Å³ per atom, 2.65 g/cm³", "Neighbours: B1 has 6 B at 1.73 to 1.86 Å. B2 has 5 B (2 at 1.74, 2 at 1.76 and 1 at 1.79 Å) and 1 P at 1.90 Å. P has 3 B at 1.90 Å and 1 P at 2.23 Å.", "Formation energy: −0.325 eV per atom, from α-rhombohedral B (space group R-3m) and black P (space group Cmce; measured enthalpies usually start from red P or else from white P, which lies higher).", "Magnetism: no moments.", "r²SCAN had relaxed the crystal to 8.72 Å³ per atom.", "Band gap (HSEsol): 3.25 eV, indirect, from the zone-boundary point k = (0, 0, 1.5) to the zone-boundary point k = (0.5, 0, 0.5). The least direct gap is 3.43 eV, at the zone-boundary point k = (0.5, 0, 0.5). On this structure r²SCAN's gap is 2.71 eV, from a point near k = (0.25, 0, 0.23) to the zone-boundary point k = (0.5, 0, 0.5), and its least direct gap is 2.74 eV. Here k is in the reciprocal axes of the conventional cell."]}, "run_times": {"this_calculation": ["r²SCAN single point, 4 runs (14 atoms): from 3 s (50 k-points) to 7 s (7×7×7 k-mesh) on 4 vCPUs (AMD EPYC), summing to 22 s.", "r²SCAN relaxation (14 atoms, 80 k-points, 6 steps): 9 s on 4 vCPUs (AMD EPYC).", "HSEsol relaxation (14 atoms, 50 k-points, 6 steps): 57 s on 16 vCPUs (Intel Xeon).", "r²SCAN single point with band energies, 3 runs (14 atoms, 80 k-points): from 3 s (bands at 12 k-points) to 5 s (bands at 74 k-points) on 4 vCPUs (AMD EPYC), summing to 12 s.", "HSEsol single point with band energies (14 atoms, 80 k-points, bands at 4 k-points): 21 s on 16 vCPUs (AMD EPYC).", "Together these used 24 vCPU-minutes."]}}